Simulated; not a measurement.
{"material": "amorphous H₄₀Si₃₂C₂₈ at 1.766 g/cm³", "family": "covalent amorphous films", "design": {"base": "Si", "second": "H", "second_percent": 40, "third": "C", "third_percent": 28, "fourth": null, "fourth_percent": 0, "packing": 80}, "nominal_atomic_percent": {"C": 28.0, "H": 40.0, "Si": 32.0}, "method": "One cell of this glass, which learned potentials quenched from the melt and DFT then relaxed. One cell's values scatter about the glass's. Springs hindered gas molecules from forming while it was hot, and where there is Si they also hinder any O from bonding to C or H. The density is an input. So fast a quench leaves far more dangling bonds than a real film has, and the composition may really crystallise or unmix. VASP then calculated the cells in r²SCAN+rVV10 at one k-point, without spin. A cell counts as relaxed if no force is over 0.15 eV/Å. A learned potential proposes how the ions follow a strain or a field, and directions in which it slides are pinned. That can leave one cell's modulus a fifth too high. The moduli are Voigt's averages, an upper bound. Neighbours are counted within 0.4 Å of the sum of their covalent radii but not across four-membered rings, and their means are over the atoms other than hydrogen. The mean bond length averages each kind of bond's median, and leaves out bonds to hydrogen. The formation energy is from the elements' crystals and molecules, whose runs had their own cutoff and k-meshes, with no correction. The electrons' responses are plain r²SCAN's. The spectrum is of independent electrons on a finer mesh, with the empty bands raised by HSE06's shift. The index is at 633 nm, from ε∞ in a finite field, with that spectrum's dispersion. A defect's absorption can pull a cell's index below √ε∞.", "check_against_measurements": {"summary": "Against measurements on deposited films, at their measured densities, this method's mean error, and its root-mean-square error in a change, were: Young's modulus 15% high and 31% (9 cases, and 4 with no value); index 31% high and 76% (10 cases, and 7 with no value); dielectric constant κ 4% low and 23% (13 cases, and 1 with no value). Over amorphous materials of all sorts, they were 1% high and 2% for 50 bond lengths, and 1% high and 13% for 53 coordination numbers. The index did no better than predicting no change. No formation energy or thermal conductivity was compared.", "properties": {"Young's modulus": {"bar": "missed, with an error in a change of 31%, against a bar of 22% and 143% for predicting no change", "least_change_taken_as_resolved": "37%"}, "dielectric constant κ": {"bar": "missed, with an error in a change of 23%, against a bar of 15% and 40% for predicting no change", "least_change_taken_as_resolved": "27%"}, "mean bond length": {"bar": "missed, with an error in a change of 2.7% among films, against a bar of 2% and 22% for predicting no change", "least_change_taken_as_resolved": "4%"}, "mean coordination number": {"bar": "missed, with an error in a change of 13% (15% among films), against a bar of 10% and 69% for predicting no change", "least_change_taken_as_resolved": "17%"}}, "failed": {"refractive index": "an error in a change of 76%, against a bar of 3.5% and 18% for predicting no change"}}, "atoms_in_the_cell": {"C": 39, "H": 56, "Si": 45}, "density_g_per_cm3": 1.766, "youngs_modulus_gpa": 63.129, "mean_coordination": 3.929, "mean_bond_length_angstrom": 1.892, "formation_energy_ev_per_atom": 0.018, "pressure_gpa": -0.953, "static_dielectric_constant": 5.6, "refractive_index": 2.05, "bulk_modulus_gpa": 36.461, "shear_modulus_gpa": 26.055, "electronic_dielectric_constant": 3.936, "hse06_gap_between_levels_at_gamma_ev": 1.446, "failures": [], "structure_from_the_learned_potential": {"cubic_cell_side_angstrom": 11.892, "positions_angstrom": {"C": [[7.196, 10.955, 1.734], [10.38, 2.589, 11.856], [1.366, 3.977, 11.096], [6.96, 7.052, 10.358], [9.042, 3.257, 5.207], [0.336, 0.364, 1.13], [7.123, 8.657, 4.102], [10.536, 10.133, 9.15], [4.086, 8.788, 3.724], [10.661, 1.908, 3.065], [7.782, 1.977, 1.214], [9.415, 8.438, 11.647], [5.252, 6.235, 2.575], [9.559, 9.025, 2.968], [8.115, 6.759, 1.713], [9.594, 11.638, 11.332], [7.818, 3.555, 10.291], [7.169, 7.833, 7.124], [2.31, 6.569, 5.911], [11.717, 7.772, 4.618], [11.775, 9.432, 0.329], [5.62, 6.236, 5.301], [0.448, 8.587, 7.696], [8.14, 5.013, 7.356], [11.229, 5.683, 6.735], [9.665, 9.393, 6.128], [9.62, 7.217, 8.724], [11.691, 10.864, 4.02], [6.934, 4.136, 3.304], [5.243, 9.216, 9.055], [0.046, 6.871, 10.494], [8.83, 6.228, 4.676], [6.283, 4.718, 0.372], [9.329, 5.515, 11.369], [11.252, 6.922, 1.569], [11.842, 5.086, 3.977], [1.631, 5.699, 8.655], [9.678, 4.313, 2.326], [10.743, 4.278, 9.214]], "H": [[9.915, 11.492, 2.171], [8.083, 11.527, 8.904], [1.948, 4.584, 11.797], [3.814, 6.164, 0.051], [2.92, 1.68, 11.112], [6.984, 1.415, 3.845], [10.078, 0.717, 5.587], [1.065, 1.172, 1.273], [0.017, 0.822, 10.379], [2.171, 10.79, 11.596], [6.595, 10.227, 1.194], [4.295, 6.713, 9.697], [8.013, 9.251, 9.224], [1.814, 6.828, 2.799], [4.666, 8.214, 11.535], [1.966, 10.143, 1.943], [5.285, 2.167, 2.362], [5.632, 2.16, 11.387], [6.944, 0.165, 11.242], [4.181, 5.099, 7.382], [2.678, 5.478, 8.853], [2.99, 10.332, 7.933], [3.763, 4.224, 1.42], [6.46, 11.613, 2.212], [1.934, 7.548, 0.54], [6.573, 3.01, 6.419], [1.354, 10.403, 9.669], [2.272, 6.349, 4.837], [1.775, 9.457, 5.386], [4.393, 7.364, 7.477], [0.798, 4.805, 4.612], [4.854, 9.246, 6.272], [1.929, 2.251, 8.998], [2.328, 8.181, 9.66], [6.183, 9.722, 9.324], [4.111, 9.607, 4.437], [3.117, 8.296, 3.757], [8.313, 11.141, 4.185], [0.542, 3.616, 1.85], [7.111, 10.396, 6.267], [11.071, 3.428, 8.6], [10.043, 0.996, 8.809], [4.863, 11.76, 8.231], [7.509, 3.096, 9.357], [4.162, 9.233, 2.727], [0.655, 3.398, 11.693], [2.594, 11.225, 3.882], [0.567, 11.481, 7.657], [6.691, 8.777, 0.48], [3.566, 11.147, 10.165], [9.677, 10.475, 6.341], [3.782, 3.515, 9.831], [8.45, 2.249, 7.653], [7.499, 5.077, 8.244], [4.242, 4.042, 4.18], [1.681, 11.702, 6.012]], "Si": [[6.814, 2.961, 11.771], [5.52, 8.535, 7.374], [9.514, 2.64, 1.531], [11.067, 0.954, 11.618], [10.35, 9.914, 11.052], [5.206, 7.732, 10.252], [8.022, 10.1, 3.159], [7.45, 5.307, 10.908], [4.605, 5.383, 1.016], [6.859, 5.447, 1.952], [9.897, 1.881, 4.693], [6.72, 2.352, 2.727], [9.919, 5.483, 7.98], [8.453, 7.554, 3.368], [7.455, 6.258, 6.11], [7.74, 7.824, 0.126], [1.066, 8.102, 5.968], [0.493, 7.622, 0.213], [5.517, 7.622, 3.867], [2.539, 2.807, 10.232], [7.793, 9.125, 5.872], [7.98, 0.207, 0.424], [4.08, 10.675, 8.875], [11.357, 3.711, 2.851], [11.205, 0.156, 2.68], [1.18, 10.646, 0.792], [9.467, 11.668, 9.427], [7.902, 7.815, 8.878], [0.396, 10.324, 8.556], [0.417, 5.076, 9.947], [8.025, 3.28, 6.679], [10.086, 7.015, 10.533], [8.657, 4.456, 3.919], [10.72, 6.159, 5.087], [4.129, 6.211, 6.411], [0.364, 6.703, 3.116], [5.395, 4.954, 3.944], [1.137, 7.492, 9.101], [10.717, 9.355, 4.419], [10.426, 8.608, 1.384], [9.712, 5.809, 1.261], [1.052, 5.573, 6.97], [9.684, 3.778, 10.682], [10.413, 8.718, 7.845], [1.389, 11.028, 4.725]]}}, "structure_relaxed_by_dft": {"cubic_cell_side_angstrom": 11.892, "positions_angstrom": {"C": [[7.193, 10.963, 1.747], [10.434, 2.617, 11.869], [1.385, 4.002, 11.119], [6.949, 7.056, 10.369], [9.048, 3.251, 5.217], [0.338, 0.348, 1.113], [7.123, 8.66, 4.121], [10.518, 10.144, 9.148], [4.093, 8.801, 3.7], [10.637, 1.894, 3.035], [7.786, 1.979, 1.222], [9.416, 8.442, 11.651], [5.268, 6.241, 2.577], [9.558, 9.032, 2.97], [8.118, 6.766, 1.717], [9.58, 11.643, 11.331], [7.824, 3.557, 10.296], [7.161, 7.823, 7.137], [2.317, 6.566, 5.914], [11.718, 7.772, 4.619], [11.778, 9.434, 0.306], [5.635, 6.248, 5.308], [0.449, 8.601, 7.698], [8.14, 5.004, 7.354], [11.228, 5.677, 6.747], [9.663, 9.39, 6.144], [9.62, 7.217, 8.737], [11.705, 10.859, 4.023], [6.947, 4.136, 3.312], [5.245, 9.209, 9.041], [0.043, 6.875, 10.498], [8.834, 6.232, 4.682], [6.285, 4.721, 0.381], [9.328, 5.516, 11.372], [11.254, 6.928, 1.583], [11.838, 5.078, 3.978], [1.648, 5.715, 8.666], [9.689, 4.317, 2.329], [10.754, 4.276, 9.228]], "H": [[9.91, 11.451, 2.184], [8.045, 11.508, 8.921], [1.974, 4.632, 11.797], [3.834, 6.186, 0.037], [2.912, 1.675, 11.115], [6.964, 1.42, 3.868], [10.035, 0.687, 5.54], [1.061, 1.163, 1.275], [0.006, 0.817, 10.35], [2.206, 10.773, 11.572], [6.565, 10.252, 1.212], [4.271, 6.721, 9.685], [8.011, 9.257, 9.238], [1.829, 6.824, 2.811], [4.644, 8.23, 11.538], [1.976, 10.136, 1.927], [5.273, 2.188, 2.371], [5.633, 2.161, 11.405], [6.93, 0.176, 11.244], [4.18, 5.019, 7.311], [2.696, 5.482, 8.858], [2.972, 10.249, 7.931], [3.742, 4.25, 1.413], [6.478, 11.639, 2.244], [1.941, 7.553, 0.556], [6.549, 3.031, 6.372], [1.349, 10.441, 9.654], [2.278, 6.33, 4.841], [1.816, 9.393, 5.34], [4.403, 7.284, 7.547], [0.781, 4.813, 4.636], [4.811, 9.17, 6.264], [1.968, 2.309, 8.988], [2.326, 8.213, 9.681], [6.193, 9.718, 9.284], [4.104, 9.632, 4.405], [3.114, 8.318, 3.694], [8.296, 11.154, 4.197], [0.61, 3.585, 1.883], [7.091, 10.406, 6.278], [11.085, 3.424, 8.611], [9.987, 1.013, 8.794], [4.829, 11.724, 8.154], [7.516, 3.047, 9.384], [4.224, 9.226, 2.694], [0.657, 3.438, 11.718], [2.541, 11.431, 3.795], [0.535, 11.501, 7.633], [6.685, 8.805, 0.469], [3.557, 11.159, 10.137], [9.668, 10.474, 6.37], [3.812, 3.546, 9.888], [8.398, 2.222, 7.654], [7.492, 5.075, 8.241], [4.253, 4.041, 4.212], [1.785, 11.518, 6.034]], "Si": [[6.819, 2.966, 11.786], [5.501, 8.489, 7.375], [9.52, 2.635, 1.524], [11.07, 0.963, 11.604], [10.341, 9.928, 11.055], [5.189, 7.74, 10.251], [8.014, 10.1, 3.171], [7.452, 5.31, 10.912], [4.612, 5.393, 1.012], [6.869, 5.448, 1.96], [9.852, 1.861, 4.659], [6.716, 2.352, 2.732], [9.913, 5.476, 8.002], [8.453, 7.562, 3.376], [7.462, 6.258, 6.112], [7.737, 7.836, 0.132], [1.066, 8.09, 5.971], [0.496, 7.623, 0.214], [5.521, 7.626, 3.872], [2.554, 2.831, 10.256], [7.785, 9.132, 5.899], [7.972, 0.206, 0.429], [4.068, 10.653, 8.851], [11.375, 3.7, 2.839], [11.205, 0.138, 2.659], [1.2, 10.642, 0.762], [9.438, 11.674, 9.426], [7.901, 7.819, 8.888], [0.378, 10.351, 8.549], [0.429, 5.085, 9.96], [8.003, 3.268, 6.678], [10.088, 7.016, 10.548], [8.674, 4.457, 3.925], [10.72, 6.164, 5.094], [4.137, 6.188, 6.401], [0.372, 6.704, 3.118], [5.406, 4.959, 3.953], [1.141, 7.505, 9.11], [10.708, 9.361, 4.436], [10.437, 8.613, 1.386], [9.71, 5.816, 1.267], [1.059, 5.578, 6.986], [9.696, 3.772, 10.69], [10.41, 8.723, 7.862], [1.425, 11.016, 4.687]]}}, "run_times": ["melt and quenches on learned NEPs in LAMMPS, and an anneal on PET-MAD-S 1.6, 6 runs (139 to 141 atoms): 8,846 to 10,438 s each on 4 vCPUs (AMD EPYC).", "r²SCAN+rVV10 relaxation in VASP, 5 runs (139 to 141 atoms): 465 to 1,051 s each on 16 vCPUs (AMD EPYC, Intel Xeon).", "r²SCAN response to a field in VASP, 3 runs (139 to 141 atoms): 1,261 to 2,030 s each on 16 vCPUs (AMD EPYC).", "r²SCAN+rVV10 force constants in VASP, 3 runs (139 to 141 atoms): 576 to 1,554 s each on 16 vCPUs (AMD EPYC, Intel Xeon).", "r²SCAN+rVV10 elastic constants in VASP, 5 runs (139 to 141 atoms): 1,186 to 2,214 s each on 16 vCPUs (AMD EPYC, Intel Xeon).", "HSE06 levels in VASP, 4 runs (139 to 141 atoms): 132 to 2,102 s each on 16 vCPUs (AMD EPYC).", "r²SCAN optical spectrum in VASP, 4 runs (139 to 141 atoms): 489 to 947 s each on 16 vCPUs (AMD EPYC, Intel Xeon).", "r²SCAN response to a field in VASP, with no result: 164 s on 16 vCPUs (AMD EPYC)."]}